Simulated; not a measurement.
{"material": "amorphous Ta₀.₆Sc₀.₄O₂.₁ on monolayer MoS₂", "family": "amorphous insulators on monolayer channels", "design": {"channel": "MoS2", "host": "Ta", "guest": "Sc", "share": 0.4, "nitrogen": 0}, "what": "one cell of amorphous Ta₀.₆Sc₀.₄O₂.₁", "formula": "Sc13Ta19O67", "method": "Quenched from the melt with the learned potential PET-MAD, which also gave the vibrations, and relaxed with its cell in r²SCAN (our DFT code). The gap with vibrations is from one snapshot, so its difference from the gap at rest is noisy. A gap is at Γ. It passes over one filled level for every 20 anions, and up to as many empty ones that are spread over fewer than ten atoms. The optical permittivity is from r²SCAN in VASP.", "check_against_measurements": {"summary": "This method failed its check, against 20 barriers for holes by photoemission on MoS₂ and WS₂ of one or more layers. A change of insulator was 1.31 eV off (root mean square), where 0.5 was allowed and predicting no change gives 1.28. The values were 1.0 eV off, and the worst, one each of TiO₂ and ZnO, 2.5 eV. Three changes of channel on silica were 0.95 eV off, against 0.57. Six conduction edges by internal photoemission were from 0.4 eV too low to 1.4 eV too high. These figures are from before hydrogen was tethered to the anions in the melt. The channel's gap, which the barrier for electrons subtracts, is unchecked, as are the density, the permittivity and the bonds.", "properties": {}}, "caveats": ["By our own rule, a cell is partly crystallised if its cations' strongest Bragg peak is over half a perfect crystal's. Glassy ones have 0.15 to 0.4 of it, and some lie between.", "The hybrid's gaps of these glasses can miss those of real films by about 2 eV either way. Silica's is 9.9 eV against a measured 8.9 (Afanas'ev and Stesmans, 2000)."], "quench_ps": 13.8, "partly_crystallised": false, "density_g_cm3": 6.286, "optical_permittivity_zz": 4.141, "gap_ev": {"r2scan": 3.639, "hse06": 4.688, "dielectric_dependent_pbe0": 5.378, "dielectric_dependent_pbe0_with_vibrations": 5.145}, "cations": {"Sc": {"anions_around": 6.462, "median_bond_angstrom": 2.128}, "Ta": {"anions_around": 5.789, "median_bond_angstrom": 1.966}}, "largest_force_left_ev_angstrom": 0.024, "structure_from_learned_potential": {"lattice_angstrom": [[11.03, 0.0, 0.0], [0.0, 11.03, 0.0], [0.0, 0.0, 11.03]], "sites_fractional": [["O", 0.2016, 0.678, 0.3742], ["O", 0.1532, 0.7405, 0.0464], ["O", 0.8268, 0.7292, 0.6575], ["Sc", 0.694, 0.7532, 0.7936], ["Sc", 0.551, 0.5958, 0.3042], ["O", 0.9812, 0.0005, 0.9354], ["Ta", 0.456, 0.3799, 0.4976], ["Sc", 0.9115, 0.3955, 0.4857], ["O", 0.7677, 0.5789, 0.8351], ["O", 0.5949, 0.8383, 0.6513], ["Ta", 0.2527, 0.8424, 0.966], ["O", 0.634, 0.5007, 0.1612], ["O", 0.2471, 0.0133, 0.0165], ["Sc", 0.9349, 0.5873, 0.7292], ["O", 0.2366, 0.9116, 0.4794], ["O", 0.0771, 0.3495, 0.5842], ["O", 0.8082, 0.2879, 0.307], ["O", 0.7621, 0.3556, 0.0451], ["O", 0.337, 0.4537, 0.8433], ["O", 0.8016, 0.8689, 0.8759], ["Sc", 0.3249, 0.8083, 0.3004], ["Ta", 0.2429, 0.0589, 0.1947], ["O", 0.6648, 0.6696, 0.4639], ["O", 0.9526, 0.0247, 0.6813], ["O", 0.5418, 0.1508, 0.8353], ["O", 0.0033, 0.5994, 0.5494], ["O", 0.1986, 0.1336, 0.5615], ["O", 0.4616, 0.5542, 0.4708], ["Ta", 0.1849, 0.2905, 0.4613], ["O", 0.041, 0.3116, 0.3671], ["Ta", 0.5193, 0.7188, 0.5521], ["O", 0.6155, 0.2084, 0.1326], ["Sc", 0.0687, 0.9894, 0.5425], ["O", 0.2556, 0.4183, 0.3528], ["Sc", 0.983, 0.8701, 0.7916], ["Ta", 0.6248, 0.2542, 0.951], ["Ta", 0.7279, 0.543, 0.0083], ["O", 0.0612, 0.5879, 0.187], ["O", 0.4603, 0.8018, 0.4223], ["Ta", 0.6743, 0.3357, 0.2221], ["O", 0.0747, 0.0821, 0.1611], ["O", 0.8441, 0.5308, 0.3815], ["Ta", 0.334, 0.0524, 0.4712], ["Ta", 0.915, 0.3415, 0.9274], ["Sc", 0.1672, 0.7038, 0.5581], ["Ta", 0.8498, 0.6675, 0.4808], ["O", 0.2568, 0.2199, 0.1098], ["O", 0.8532, 0.2368, 0.5712], ["O", 0.3587, 0.7185, 0.8912], ["O", 0.5657, 0.3504, 0.6141], ["O", 0.6644, 0.9324, 0.0738], ["O", 0.0607, 0.8265, 0.624], ["O", 0.9875, 0.6984, 0.8802], ["O", 0.352, 0.7187, 0.6256], ["O", 0.5373, 0.8953, 0.8676], ["O", 0.012, 0.4385, 0.8176], ["Ta", 0.361, 0.6077, 0.7681], ["Sc", 0.0981, 0.1338, 0.9713], ["O", 0.1768, 0.8998, 0.2385], ["O", 0.9858, 0.0426, 0.3923], ["Ta", 0.5515, 0.0058, 0.7409], ["O", 0.801, 0.6693, 0.0932], ["O", 0.1698, 0.8826, 0.8298], ["O", 0.203, 0.2669, 0.8766], ["O", 0.1952, 0.5825, 0.7101], ["O", 0.8565, 0.038, 0.182], ["O", 0.9967, 0.2702, 0.0537], ["O", 0.4366, 0.0268, 0.6121], ["O", 0.5329, 0.5995, 0.7105], ["O", 0.8151, 0.4836, 0.622], ["O", 0.2127, 0.1488, 0.3435], ["O", 0.3802, 0.0032, 0.3049], ["O", 0.5862, 0.7424, 0.21], ["O", 0.2557, 0.473, 0.0928], ["O", 0.3027, 0.3825, 0.5859], ["O", 0.6064, 0.4239, 0.9026], ["O", 0.9398, 0.8352, 0.101], ["Sc", 0.9832, 0.911, 0.2632], ["Ta", 0.3033, 0.3409, 0.9974], ["O", 0.6057, 0.6763, 0.9614], ["O", 0.3909, 0.8498, 0.0977], ["O", 0.4603, 0.292, 0.0037], ["O", 0.9103, 0.7895, 0.3842], ["Ta", 0.555, 0.8088, 0.0626], ["O", 0.7058, 0.0565, 0.6934], ["Ta", 0.2202, 0.551, 0.2511], ["Sc", 0.6707, 0.4527, 0.7261], ["Ta", 0.9794, 0.6729, 0.0531], ["Sc", 0.9566, 0.1765, 0.2676], ["O", 0.5606, 0.3805, 0.3445], ["O", 0.7664, 0.2999, 0.8111], ["O", 0.3739, 0.6295, 0.2336], ["O", 0.7618, 0.1258, 0.9528], ["Sc", 0.1751, 0.394, 0.7353], ["O", 0.977, 0.2092, 0.8261], ["O", 0.3955, 0.2233, 0.449], ["Ta", 0.8274, 0.981, 0.021], ["Ta", 0.8477, 0.1566, 0.7118], ["O", 0.9095, 0.5068, 0.0062]]}, "structure_after_r2scan": {"lattice_angstrom": [[11.168, 0.037, -0.022], [0.037, 11.2, 0.112], [-0.022, 0.112, 10.761]], "sites_fractional": [["O", 0.2048, 0.6802, 0.3736], ["O", 0.1525, 0.7406, 0.0474], ["O", 0.8237, 0.7248, 0.6503], ["Sc", 0.7026, 0.7519, 0.7877], ["Sc", 0.5478, 0.5961, 0.3022], ["O", 0.98, 0.0031, 0.9361], ["Ta", 0.4523, 0.3796, 0.5001], ["Sc", 0.9093, 0.3865, 0.4814], ["O", 0.769, 0.5776, 0.8323], ["O", 0.5905, 0.8364, 0.6533], ["Ta", 0.2526, 0.8418, 0.9669], ["O", 0.6398, 0.5003, 0.1665], ["O", 0.2424, 0.0117, 0.0139], ["Sc", 0.9358, 0.5875, 0.7269], ["O", 0.2376, 0.9171, 0.4886], ["O", 0.0771, 0.3524, 0.5836], ["O", 0.8089, 0.2853, 0.3151], ["O", 0.7641, 0.3569, 0.0462], ["O", 0.3368, 0.4553, 0.8462], ["O", 0.8043, 0.8684, 0.8724], ["Sc", 0.3266, 0.8061, 0.2949], ["Ta", 0.241, 0.0574, 0.1944], ["O", 0.6632, 0.6637, 0.4635], ["O", 0.9542, 0.0291, 0.6854], ["O", 0.5473, 0.1543, 0.8316], ["O", 0.0043, 0.6072, 0.5475], ["O", 0.1987, 0.1365, 0.5692], ["O", 0.4618, 0.5504, 0.471], ["Ta", 0.1849, 0.289, 0.4628], ["O", 0.0416, 0.3048, 0.3648], ["Ta", 0.5208, 0.7167, 0.5531], ["O", 0.6229, 0.2103, 0.1328], ["Sc", 0.0713, 0.9948, 0.5473], ["O", 0.2515, 0.4218, 0.3561], ["Sc", 0.9855, 0.872, 0.7939], ["Ta", 0.6262, 0.2574, 0.9499], ["Ta", 0.7298, 0.5454, 0.0099], ["O", 0.062, 0.5858, 0.1881], ["O", 0.4615, 0.7951, 0.4161], ["Ta", 0.6766, 0.3354, 0.2269], ["O", 0.0742, 0.0821, 0.1603], ["O", 0.8449, 0.5253, 0.3755], ["Ta", 0.3312, 0.0556, 0.4731], ["Ta", 0.9146, 0.3451, 0.9291], ["Sc", 0.165, 0.7096, 0.5585], ["Ta", 0.8489, 0.6612, 0.4733], ["O", 0.2603, 0.2155, 0.1102], ["O", 0.8494, 0.2357, 0.5772], ["O", 0.3591, 0.718, 0.8949], ["O", 0.5625, 0.351, 0.6193], ["O", 0.6671, 0.9289, 0.0756], ["O", 0.0547, 0.8298, 0.6225], ["O", 0.9862, 0.6976, 0.8783], ["O", 0.3529, 0.7161, 0.6224], ["O", 0.5276, 0.904, 0.8744], ["O", 0.0123, 0.4406, 0.8188], ["Ta", 0.3611, 0.6088, 0.7699], ["Sc", 0.0954, 0.1362, 0.9694], ["O", 0.1767, 0.8998, 0.2405], ["O", 0.9855, 0.0388, 0.3931], ["Ta", 0.5537, 0.0097, 0.7416], ["O", 0.8028, 0.669, 0.0949], ["O", 0.1704, 0.8825, 0.8265], ["O", 0.201, 0.2714, 0.8774], ["O", 0.1961, 0.5858, 0.7113], ["O", 0.8581, 0.0368, 0.1801], ["O", 0.9952, 0.2713, 0.0589], ["O", 0.4406, 0.0319, 0.6111], ["O", 0.5316, 0.5989, 0.7119], ["O", 0.8196, 0.4828, 0.618], ["O", 0.2092, 0.1448, 0.3466], ["O", 0.3777, 0.0044, 0.3059], ["O", 0.5845, 0.7393, 0.205], ["O", 0.2574, 0.4674, 0.0953], ["O", 0.3014, 0.3811, 0.5905], ["O", 0.6079, 0.4261, 0.9031], ["O", 0.9394, 0.8338, 0.0987], ["Sc", 0.9857, 0.9107, 0.2618], ["Ta", 0.3057, 0.3393, 0.9976], ["O", 0.6118, 0.6812, 0.958], ["O", 0.3907, 0.8505, 0.0995], ["O", 0.4622, 0.2909, 0.0006], ["O", 0.9066, 0.7825, 0.3735], ["Ta", 0.5542, 0.8128, 0.0554], ["O", 0.7084, 0.0494, 0.692], ["Ta", 0.2217, 0.5532, 0.25], ["Sc", 0.6731, 0.4549, 0.7225], ["Ta", 0.9773, 0.6727, 0.0553], ["Sc", 0.9559, 0.1742, 0.2658], ["O", 0.5582, 0.3727, 0.3465], ["O", 0.7674, 0.3043, 0.8117], ["O", 0.3735, 0.6293, 0.2292], ["O", 0.7624, 0.1229, 0.9419], ["Sc", 0.1752, 0.4, 0.7356], ["O", 0.975, 0.213, 0.829], ["O", 0.3857, 0.2279, 0.4485], ["Ta", 0.8263, 0.9795, 0.0189], ["Ta", 0.8444, 0.1528, 0.7207], ["O", 0.9081, 0.5079, 0.01]]}, "run_times": ["r²SCAN and HSE06 on the channel in our DFT code, 2 runs (3 to 12 atoms): 8 to 30 s each on 16 vCPUs (AMD EPYC, Intel Xeon).", "melt, quench and vibrations of the glass with PET-MAD, 6 runs (99 atoms): 2,067 to 2,148 s each on 4 vCPUs (AMD EPYC).", "r²SCAN relaxation of the glass in our DFT code, 6 runs (99 atoms): 135 to 538 s each on 16 vCPUs (AMD EPYC, Intel Xeon).", "levels of the glass in our DFT code, once with HSE06 and twice with dielectric-dependent PBE0, 6 runs (99 atoms): 218 to 419 s each on 16 vCPUs (AMD EPYC).", "melt and quench of the film with PET-MAD, 16 runs (124 atoms): 1,950 to 2,430 s each on 4 vCPUs (AMD EPYC).", "relaxation of the sheet on the film with PET-MAD and D3, 16 runs (160 atoms): 234 to 647 s each on 4 vCPUs (AMD EPYC, Intel Xeon).", "r²SCAN+rVV10 relaxation of the stack in our DFT code, 16 runs (160 atoms): 65 to 120 s each on 16 vCPUs (AMD EPYC, Intel Xeon)."]}